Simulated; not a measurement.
{"formula": "Ba(PF6)2", "space_group": "P-4m2", "property": "Seebeck coefficient against doping and temperature", "of": {"carriers": "electrons"}, "method": {"name": "Boltzmann equation at a constant relaxation time, on r²SCAN's bands with spin–orbit coupling and without rVV10", "program": "The DFT code and BoltzTraP2 26.3.1", "known_error": "In our only tests with gaps over 1 eV in r²SCAN, on three oxides and TiCoSb, whose gaps reach 2.2 eV, it fell short of all 14 measured coefficients, typically by a third."}, "notes": ["BoltzTraP2 interpolated the bands from 50 k-points that symmetry leaves distinct, and misses further points near the edges by about 1 meV.", "Each mass is that of one parabolic band with as many electrons and the same conductivity or Seebeck coefficient.", "The values without an axis are for grains of all orientations side by side.", "While one sign of carrier conducts, the coefficient depends on how the relaxation time changes with energy, and not on its length. The second set of values has scattering in proportion to the density of states, which in doped crystals missed measurements by more, nearly always falling short, and sometimes had the wrong sign.", "The highest power factor is sought among the dopings of 10¹⁷ to 10²¹ per cm³ that give the coefficient the carriers' own sign, and leave the Fermi level within 0.5 eV of the gap.", "Doping only moves the Fermi level in the static crystal's bands, which is crude at 10²¹ per cm³. Phonon drag and polarons are left out, and whether the crystal can be so doped or so heated isn't calculated.", "The remaining notes are on the crystal's structure and ground state.", "The gap of a halide in r²SCAN+rVV10 is typically 25 to 35% too narrow, by our tests."], "caution": "Some of these results are doubtful; see the notes after them.", "values": {"net_doping_per_cm3": [1e+18, 1e+19, 1e+20, 1e+21], "seebeck_coefficient_microvolt_per_K": {"300 K": [-438, -245, -87, null], "600 K": [-528, -332, -150, null], "900 K": [-581, -384, -195, -56]}, "seebeck_coefficient_with_scattering_by_density_of_states_microvolt_per_K": {"300 K": [-389, -200, -59, null], "600 K": [-480, -285, -111, null], "900 K": [-532, -335, -150, -20]}, "seebeck_coefficient_by_axis_microvolt_per_K": {"a": {"300 K": [-438, -245, -86, null], "600 K": [-528, -331, -150, null], "900 K": [-580, -383, -194, -51]}, "c": {"300 K": [-439, -246, -87, null], "600 K": [-529, -333, -151, null], "900 K": [-583, -386, -197, -64]}}, "conductivity_over_relaxation_time_1e18_per_ohm_m_s": {"300 K": [0.043, 0.43, 4.2, null], "600 K": [0.042, 0.42, 4.1, null], "900 K": [0.041, 0.4, 4.0, 34]}, "conductivity_over_relaxation_time_by_axis_1e18_per_ohm_m_s": {"a": {"300 K": [0.041, 0.41, 4.0, null], "600 K": [0.04, 0.4, 3.9, null], "900 K": [0.039, 0.39, 3.8, 31]}, "c": {"300 K": [0.045, 0.45, 4.4, null], "600 K": [0.044, 0.44, 4.4, null], "900 K": [0.044, 0.43, 4.3, 39]}}, "fermi_level_above_the_conduction_band_bottom_eV": {"300 K": [-0.07, 0.0, 0.11, null], "600 K": [-0.19, -0.06, 0.1, null], "900 K": [-0.33, -0.15, 0.06, 0.49]}, "conductivity_mass_in_electron_masses": {"300 K": [0.66, 0.66, 0.68, null], "600 K": [0.68, 0.68, 0.69, null], "900 K": [0.69, 0.7, 0.71, 0.84]}, "seebeck_mass_in_electron_masses": {"300 K": [0.65, 0.65, 0.66, null], "600 K": [0.65, 0.66, 0.66, null], "900 K": [0.66, 0.66, 0.66, 0.63]}, "highest_power_factor_over_relaxation_time_1e10_W_per_m_K2_s": {"300 K": 3.4, "600 K": 9.3, "900 K": 16}, "doping_at_that_power_factor_per_cm3": {"300 K": 5e+19, "600 K": 1e+20, "900 K": 2e+20}, "seebeck_coefficient_at_that_power_factor_microvolt_per_K": {"300 K": -131, "600 K": -135, "900 K": -138}, "gap_of_these_bands_eV": 8.66}, "structure": {"cell": {"a": 5.858, "c": 6.434}, "sites": [["Ba", "1a", 0, 0, 0], ["P", "2g", 0, 0.5, 0.2886], ["F", "2g", 0, 0.5, 0.0287], ["F", "2g", 0, 0.5, 0.5317], ["F", "8l", 0.1943, 0.3035, 0.278]], "relaxed_in": "r²SCAN+rVV10", "starting_structure": "a calculated one, made by putting other elements into a structure from the Materials Project or the Crystallography Open Database and relaxing it with the learned potential PET-OMat"}, "ground_state": {"method": "r²SCAN+rVV10", "program": "dft", "energy_above_hull_meV_per_atom": 17, "magnetic_order": "none"}, "notes_on_the_results": {"notes": ["The bands have a gap of 8.66 eV, against a gap of 8.66 eV without spin–orbit coupling. Without spin–orbit coupling the ground state has a narrower gap, of 8.55 eV, but these bands' own was kept.", "Within 0.3 eV of their bottom, the conduction bands have minima at Γ (one valley).", "A null Seebeck coefficient at one doping is where the Fermi level would lie over 0.5 eV beyond the gap, which wasn't calculated.", "The remaining notes are on the crystal's structure and ground state.", "The crystal's relaxation moved far from the starting structure.", "The crystal lies 17 meV per atom above another structure of this formula, one built by analogy with a form of BaSb₂F₁₂, in space group P1."]}, "run_times": {"this_property": ["r²SCAN single point, 2 runs (15 atoms): 9 s (48 k-points) and 15 s (192 k-points) on 4 vCPUs (AMD EPYC).", "r²SCAN single point with band energies, 2 runs (15 atoms, 48 k-points): 13 s (bands at 19 k-points) and 22 s (bands at 54 k-points) on 4 vCPUs (AMD EPYC).", "r²SCAN+SOC single point with band energies, 3 runs (15 atoms, 48 k-points): from 9 s (bands at 3 k-points) to 23 s (bands at 49 k-points) on 16 vCPUs (AMD EPYC), summing to 48 s.", "BoltzTraP2, band interpolation and Boltzmann transport (15 atoms, 28 bands, 50 irreducible k-points): 10 s on 4 vCPUs (AMD EPYC).", "BoltzTraP2, band interpolation and search for valleys (15 atoms, 28 bands, 50 irreducible k-points): 3 s on 4 vCPUs (AMD EPYC).", "Together these used 18 vCPU-minutes."]}}